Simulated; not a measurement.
{"formula": "SiP2", "space_group": "Pa-3", "property": "dilute substitutional solute", "of": {"solute": "Ga"}, "method": {"name": "r²SCAN supercell, relaxed in a fixed cell and corrected for its strain", "program": "dft", "known_error": "In pure non-magnetic metals, plain r²SCAN missed 22 measured heats of solution by 0.13 eV on average and up to 0.5, 32 changes of volume by 0.6 Å³ and up to 3.8, with transition metals' the worst, and 18 bindings with a vacancy by 0.07 eV and up to 0.2, and all three heats at saturation were 0.3 to 0.7 eV too high; no compound was checked."}, "notes": ["One atom of Ga took the place of one of Si or P in a supercell of 48 atoms that repeats every 9.9 Å, and the atoms were relaxed in the fixed cell. Each of two unlike sites was calculated.", "The remaining notes are on the crystal's structure and ground state.", "A real form can lie above another if it is made at high pressure or temperature. DFT can also misrank two forms, as r²SCAN puts rutile above anatase, and hcp Co above bcc."], "caution": "Some of these results are doubtful; see the notes after them.", "values": {"replaces": "Si", "heat_of_solution_from_its_element_eV": -0.23, "chemical_potential_of_the_replaced_atom_for_that_heat_from_its_element_eV": -0.43, "heat_of_solution_at_saturation_eV": 0.82, "change_of_volume_Å3_per_solute_atom": 5.8, "strongest_binding_with_a_neighbouring_vacancy_that_is_not_rare_at_that_chemical_potential_eV": null}, "structure": {"cell": {"a": 5.725}, "sites": [["Si", "4a", 0, 0, 0], ["P", "8c", 0.3914, 0.3914, 0.3914]], "relaxed_in": "r²SCAN", "starting_structure": "a measured one from the Crystallography Open Database"}, "ground_state": {"method": "r²SCAN", "program": "dft", "energy_above_hull_meV_per_atom": 14, "magnetic_order": "none"}, "notes_on_the_results": {"notes": ["With a lone vacancy of Si, a check fails. It seems to shift the Fermi level of so small a supercell, which can make its energy far too high. So any figure below for the binding energy is only as calculated, and doesn't count as a value.", "Its heat of solution on Si is −0.23 eV, counted from α-Ga (space group Cmce), so dissolving it gives off heat. That is for the growth of the host that favours the solute most, with a chemical potential, counted from the element at 0 K, of −0.43 eV for Si, in equilibrium with elemental P. The heat would be 1.51 eV on P, in the growth that favours each. So those differences needn't be site preferences. The Ga prefers the site of Si to that of P by 1.81 eV where the host is grown poorest in Si, and the site of Si to that of P by 1.60 eV where it is poorest in P. At saturation the heat on Si is 0.82 eV, with chemical potentials, counted from the elements at 0 K, of −1.05 eV for Ga and −0.43 eV for Si, in equilibrium with elemental P and solid GaP from the Materials Project. The higher the heat at saturation, the less dissolves.", "With the Ga on Si, relaxing moves the nearest atoms: 6 P by 0.07 Å outwards. The Ga stays on the site, and as nearest neighbours has 6 P at 2.47 Å. By the cell's stress and the host's bulk modulus, each atom of Ga would swell the crystal by 5.8 Å³, or 37% of a mean atom's volume. For the fixed cell's strain, 0.01 eV has been taken off its energy there. This state has no moments, and no run started with one on the solute.", "On P the Ga would change the volume by +6.2 Å³, and has 1 P at 2.30 Å and 3 Si at 2.47 Å.", "Its binding energy with a vacancy of P at 2.41 Å is 0.47 eV, so they attract. There the Ga, which is on Si, moves 0.20 Å away from the empty site. With other neighbours it is −0.10 eV for Si at 4.05 Å and −0.15 eV for Si at 4.05 Å. Each is counted from the solute and the vacancy in cells of their own, with every cell corrected for its strain. A lone vacancy takes 1.69 eV on P and 2.78 eV on Si, in the growth for which the heat of solution is given. A kind that takes over 0.3 eV more than the cheapest is rare, and its binding doesn't count.", "With a vacancy of Si at 4.05 Å, a check fails. It seems to shift the Fermi level of so small a supercell, which can make its energy far too high. With a vacancy of Si at 4.05 Å, a check fails. It seems to shift the Fermi level of so small a supercell, which can make its energy far too high. That bears only on the figures for a pair that doesn't count.", "No site between the atoms was calculated. Each cell was relaxed again after the Ga, or a lone vacancy's neighbour, had been pushed 0.3 Å off its place, so that no symmetry could hold it. That gained no more than 0.02 eV. A lower form may still have been missed. Zero-point motion and the entropy of vibrations are left out.", "The remaining notes are on the crystal's structure and ground state.", "The crystal lies 14 meV per atom above another structure of this formula, one from the Materials Project in space group Pbam, whose strongest bonds, judged by their lengths, form layers."]}, "run_times": {"this_property": ["Choice of a supercell: 2 s on 16 vCPUs (Intel Xeon).", "r²SCAN single point, 3 runs (12 atoms, 864 k-points): 12 to 13 s each on 4 vCPUs (AMD EPYC), summing to 37 s.", "r²SCAN single point, 7 runs (6×6×6 k-mesh): from 23 s to 2.0 min (both of those: 47 atoms) on 16 vCPUs (AMD EPYC), summing to 7.4 min.", "r²SCAN relaxation in a fixed cell, 21 runs (3×3×3 k-mesh): from 7 s to 32 s (both of those: 47 atoms, 5 steps) on 16 vCPUs, summing to 7.0 min.", "Together these used 3.9 vCPU-hours.", "Its runs, timed or not, include those on the perfect crystal, but not any shared ones behind its elements' energies and its competing phases."]}}